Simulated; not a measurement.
{"formula": "Ca2PtN2", "space_group": "I4/mmm", "property": "a calculation that gave no result", "of": {"calculation": "magnetocrystalline anisotropy", "settings": {"functional": "r2SCAN", "self-consistent": true}}, "method": {"name": "magnetocrystalline anisotropy, for the crystal as relaxed in r²SCAN", "program": "dft"}, "notes": ["The remaining notes are on the crystal's structure and ground state.", "The magnetic orders were compared without spin–orbit coupling, which is strong on Pt, and can change which is lowest.", "r²SCAN can choose the wrong magnetic order, or give one to a crystal that really has none."], "caution": "The crystal's structure or ground state is in some doubt; see the notes after the results.", "structure": {"cell": {"a": 3.59, "c": 12.476}, "sites": [["Ca", "4e", 0, 0, 0.3474], ["Pt", "2a", 0, 0, 0], ["N", "4e", 0, 0, 0.1533]], "relaxed_in": "r²SCAN", "starting_structure": "a calculated one, made by putting other elements into a structure from the Materials Project or the Crystallography Open Database and relaxing it with the learned potential PET-OMat"}, "ground_state": {"method": "r²SCAN", "program": "dft", "energy_above_hull_meV_per_atom": 0, "magnetic_order": "antiferromagnetic"}, "notes_on_the_results": {"notes": ["The anisotropy is not settled, since with spin–orbit coupling it is left with under 0.1 eV of gap. The finest k-mesh has 256 points, with a smearing of 0.1 eV.", "The remaining notes are on the crystal's structure and ground state.", "Calculated moments can open a gap as narrow as this crystal's in one that is really a metal, as r²SCAN's do in TaSe₂, though a real gap may also be wider."]}, "run_times": {"this_calculation": ["r²SCAN single point with force-theorem magnetic anisotropy, stopped by an error (10 atoms, 256 k-points, spin-polarised): 25 s on 16 vCPUs (AMD EPYC).", "r²SCAN single point (10 atoms, 256 k-points, spin-polarised): 25 s on 4 vCPUs (AMD EPYC).", "pymatgen, Ewald sums of magnetic dipoles: 1 s on 4 vCPUs (AMD EPYC).", "r²SCAN+SOC single point (10 atoms, 256 k-points): 48 s on 16 vCPUs (AMD EPYC).", "Together these used 21 vCPU-minutes."]}}